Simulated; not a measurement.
{"formula": "Nb4PtC2", "space_group": "Cmcm", "property": "electric field gradients and quadrupole couplings", "method": {"name": "r²SCAN", "program": "dft", "known_error": "These runs use's own PAW data, which differ from the ground state's."}, "notes": ["The gradients are for atoms at rest. Vzz is the tensor's principal value of largest size. A coupling is the size of eQVzz/h, for the isotope's tabulated quadrupole moment Q (Stone, IAEA, INDC(NDS)-0833, 2021). A site's number counts its element's sites in the structure's order.", "Spin–orbit coupling is left out, which can move the gradients at and beside Pt. In our tests it moved some heavy elements' by next to nothing, and Bi's in Bi₂Se₃ by over half.", "We haven't compared a gradient at Pt with measurement, so the known error doesn't cover it."], "caution": "Some of these results are doubtful; see the notes after them.", "structure": {"cell": {"a": 3.252, "b": 10.771, "c": 11.357}, "sites": [["Nb", "4a", 0, 0, 0], ["Nb", "4c", 0, 0.416, 0.25], ["Nb", "8f", 0, 0.2599, 0.6036], ["Pt", "4c", 0, 0.1094, 0.25], ["C", "8f", 0, 0.3672, 0.0616]], "relaxed_in": "r²SCAN", "starting_structure": "a calculated one from the Alexandria database"}, "values": {"sites": {"Nb1": {"Vzz_1e21_V_per_m2": 10.9, "asymmetry": 0.23, "isotope": "93Nb", "quadrupole_coupling_size_MHz": 84.3, "highest_NQR_line_MHz": 14.0}, "Nb2": {"Vzz_1e21_V_per_m2": -7.81, "asymmetry": 0.52, "isotope": "93Nb", "quadrupole_coupling_size_MHz": 60.4, "highest_NQR_line_MHz": 9.84}, "Nb3": {"Vzz_1e21_V_per_m2": 3.65, "asymmetry": 0.66, "isotope": "93Nb", "quadrupole_coupling_size_MHz": 28.2, "highest_NQR_line_MHz": 4.53}, "Pt": {"Vzz_1e21_V_per_m2": 23.0, "asymmetry": 0.67, "Vzz_axis": "along a"}, "C": {"Vzz_1e21_V_per_m2": -0.25, "asymmetry": 0.15}}}, "ground_state": {"method": "r²SCAN", "program": "dft", "energy_above_hull_meV_per_atom": 34, "magnetic_order": "none"}, "notes_on_the_results": {"notes": ["By Löwdin's projections in the DFT code, Pt's d orbitals hold 8.83 electrons, and dxy + dx²−y² − (dxz + dyz)/2 − dz² is −0.01, with z along the axis of Vzz. These counts move charge from anions to cations, so they compare only between sites with like neighbours, and to about 0.03 electron. A positive imbalance makes Vzz more positive, but uneven p orbitals, which aren't counted, often outweigh it.", "The gradient at Pt is what is left of large parts that cancel.", "At Nb1, Nb2, Nb3 and C, a coarser mesh of k-points may change the gradient by up to a quarter, or by 0.04 × 10²¹ V/m² where it is small."]}, "run_times": {"this_property": ["r²SCAN single point with electric field gradients (14 atoms, 960 k-points): 59 s on 4 vCPUs (Intel Xeon).", "r²SCAN single point with electric field gradients on a coarser k-mesh as a check (14 atoms, 450 k-points): 46 s on 4 vCPUs (Intel Xeon).", "r²SCAN single point (14 atoms, 450 k-points): 17 s on 16 vCPUs (Intel Xeon).", "Together these used 12 vCPU-minutes."]}}